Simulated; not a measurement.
{"formula": "IrOF2", "space_group": "Pca2_1", "property": "orbital make-up of the electronic states", "method": {"name": "r²SCAN+rVV10, with Löwdin's projections of the states", "program": "our DFT code", "known_error": "In our tests on 61 crystals, our DFT code and VASP agreed within 0.05 eV on a centre and 1 point on a share nine times in ten, but another choice of orbitals often changes a share by 10 to 60% of itself, and typically moves a centre by 0.1 eV, or by 0.3 for an early metal's d and 0.7 for a metal's p."}, "notes": ["Our DFT code projects the states on free atoms' orbitals, made orthogonal by Löwdin's method, and our own script averages over energy, so counts and shares are approximate.", "A shell's centre is the mean energy of the middle 80% of its filled states, over all its element's atoms, and its marks are the means around their 10% and 90% points. Its count includes its share of the bonds, so a formally empty shell has one too.", "What a shell has below the lowest energy that is counted, as in the 2s bands of N, O and F, is left out, so its count can be short.", "Energies are from the Fermi level, and states are counted down to −12 eV. A shell may have gaps between its marks, so its centre is a mean and needn't be a level. Weight in a distant band can pull a mark far out, and the centre too.", "Densities of states are of both spins, and are converged to about 5%, except beside narrow peaks and in dips. Those at the Fermi level are averaged over about 0.1 eV, so beside a steep edge they take in its tail.", "The rest of the states lies in shells that aren't named, such as most elements' outer s, or in no orbital, as between the atoms. Most metals' empty p shells aren't projected on, so their neighbours' counts and shares take in part of that weight.", "These states are calculated without spin–orbit coupling, which would split Ir 5d.", "The remaining notes are on the crystal's structure and ground state.", "Without a U, r²SCAN+rVV10 can turn an insulating oxide or halide with moments into a metal.", "The magnetic orders were compared without spin–orbit coupling, which is strong on Ir, and can change which is lowest.", "r²SCAN+rVV10 can give a metal moments that are too large, or that the real one lacks, and can choose the wrong order."], "caution": "The crystal's structure or ground state is in some doubt; see the notes after the results.", "structure": {"cell": {"a": 4.922, "b": 7.425, "c": 4.924}, "sites": [["Ir", "4a", 0.0098, 0.1593, 0], ["O", "4a", 0.1529, 0.0684, 0.3488], ["F", "4a", 0.1429, 0.3832, 0.1148], ["F", "4a", 0.1581, 0.7425, 0.1581]], "relaxed_in": "r²SCAN+rVV10", "starting_structure": "a calculated one from the Open Quantum Materials Database"}, "values": {"filled_shells": {"Ir 5d": {"electrons_per_atom": 6.6, "centre_eV": -3.43, "lower_mark_eV": -8.1, "upper_mark_eV": -0.4}, "O 2p": {"electrons_per_atom": 4.8, "centre_eV": -5.88, "lower_mark_eV": -8.4, "upper_mark_eV": -2.4}, "F 2p": {"electrons_per_atom": 5.5, "centre_eV": -4.54, "lower_mark_eV": -7.4, "upper_mark_eV": -1.6}}, "states_at_the_fermi_level_per_eV_per_atom": 0.37, "mean_states_per_eV_per_atom_in_ranges_from_the_fermi_level": {"−1.5 to 0 eV": 0.73, "−0.3 to 0 eV": 0.58, "0 to 0.3 eV": 0.15, "0 to 1.5 eV": 0.17}, "shares_at_the_fermi_level_percent": {"Ir 5d": 58, "O 2p": 21, "F 2p": 19, "the rest": 2}, "states_at_the_fermi_level_per_eV_per_atom_of_its_element": {"Ir 5d": 0.84, "O 2p": 0.31, "F 2p": 0.14}}, "ground_state": {"method": "r²SCAN+rVV10", "program": "our DFT code", "energy_above_hull_meV_per_atom": 43, "magnetic_order": "ferromagnetic", "kind_of_order_is_decided_in_this_method": false}, "notes_on_the_results": {"notes": ["Within 1.5 eV of the Fermi level the density of states, per eV and atom and averaged over about 0.1 eV, is highest (1.26) at −1.15 eV. It stays above half of that from −1.33 to −0.88 eV. Within 1.5 eV of the Fermi level it is lowest (0.000) at +1.40 eV.", "The remaining notes are on the crystal's structure and ground state.", "The magnetic order is undecided, since the lowest states are too close to rank with confidence.", "Spin–orbit coupling takes the ground state's density of states at the Fermi level from 0.37 to 0.24 per eV per atom."]}, "run_times": {"this_property": ["Our DFT code, r²SCAN+rVV10 single point with density of states (16 atoms, 245 k-points, 1,638-point k-mesh for the density of states, spin-polarised): 1.7 min on 16 vCPUs (AMD EPYC)."]}}